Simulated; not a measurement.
{"formula": "WMo", "space_group": "Cmme", "property": "optical response and colour of a metal", "method": {"name": "r²SCAN", "program": "dft", "known_error": "In our tests on 21 metals, its reflectance near 633 nm missed the measured one by 4 percentage points in the median, but by 19 to 28 in copper, TiN and AuAl₂, and in an earlier test by 38 in VN."}, "notes": ["The spectrum is that of independent particles, without local fields or spin–orbit coupling. The free electrons' damping isn't calculated, but taken as 0.1 eV. The transitions between bands are smeared by 0.1 eV, and their lifetimes, which would smooth peaks and dips, are left out.", "A reflectance is a flat surface's at normal incidence, and the colour is that of its mirror reflection in daylight. They and ε are means over polarisations. The film is free-standing and has that mean ε, and the sunlight is AM1.5G. The sphere is far smaller than the wavelength, and a value for a range is a mean over photon energy.", "The lowest plasmon is taken as the first energy at which ε₁ rises through zero with an ε₂ under 2, or under 5 if that zero is sharp. The strongest peak of energy loss can lie far higher. Over 8 eV ε₁ often grazes zero, so the plasmon can be many eV wide, and another zero could have counted. Its energy hasn't been tested against measurement."], "values": {"unscreened_plasma_energy_of_free_electrons_eV": 7.86, "least_unscreened_plasma_energy_over_polarisations_eV": 7.75, "polarisation_of_plasmon_and_onset": "none, as they are those of the mean ε", "lowest_plasmon_eV": 11.03, "interband_onset_eV": null, "reflectance_percent": {"450 nm": 57, "550 nm": 57, "633 nm": 58, "650 nm": 57}, "permittivity_at_633_nm": {"ε1": 4.7, "ε2": 30}, "interband_ε2": {"0.5 eV": 17, "0.75 eV": 24, "1 eV": 21, "1.25 eV": 18, "1.5 eV": 20, "2 eV": 29, "3 eV": 24, "5 eV": 25}, "colour_CIELAB": {"L*": 80, "a*": 1, "b*": 1, "C*": 1}, "sunlight_absorbed_by_an_opaque_piece_percent": 36, "daylight_through_a_10_nm_film_percent": 15, "width_of_hyperbolic_range_eV": 0.0, "absorption_of_a_small_sphere_in_water_um2_per_um3": {"400 to 700 nm": 9.4, "700 to 1350 nm": 5.1}, "mean_interband_ε2_from_800_to_2500_nm": 20}, "structure": {"cell": {"a": 3.16, "b": 4.47, "c": 8.936}, "sites": [["W", "4g", 0, 0.25, 0.1255], ["Mo", "4g", 0, 0.25, 0.6246]], "relaxed_in": "r²SCAN", "starting_structure": "a calculated one from the Alexandria database"}, "ground_state": {"method": "r²SCAN", "program": "dft", "energy_above_hull_meV_per_atom": 10, "magnetic_order": "none"}, "notes_on_the_results": {"notes": ["The free electrons' plasma energy is 7.86 eV (8.0 along a, 7.9 along b and 7.8 along c). The mean ε₁ first rises through zero at 1.49 eV, but with an ε₂ of 22 that is too damped to count as a plasmon. The lowest zero that is sharp, or has little loss, is the plasmon at 11.03 eV.", "Up to 8 eV, the mean ε₂ of the transitions between bands has local peaks of 29 at 2.0 eV and 25 at 4.9 eV. It is already over 1 at 0.3 eV, the lowest energy that is looked at, so no onset is given. A clear window, in which it stays under 1 just above the plasmon, is looked for only where the plasmon lies under 5 eV.", "Between 0.5 and 5 eV, a small sphere of it in water absorbs with its most prominent peak at 1.44 eV, where its cross-section for each volume is 7.3 μm² per μm³ and ε is −2.0 + 21i for the polarisation that absorbs most. By 5 eV that cross-section has risen further, to 21. The sphere's plasmon needs ε₁ near −3.5 and a small ε₂.", "From 2.87 eV to 3.63 eV, ε₁ is negative for one polarisation and positive for another, and that is the widest of several such stretches. But to count as hyperbolic it has to be larger in size than ε₂ in both, and no such range is 0.05 eV wide. Within that stretch it comes nearest at 3.04 eV, where ε is 0.01 + 24i along a, −1.1 + 24i along b and 1.1 + 22i along c.", "The remaining notes are on the crystal's structure and ground state.", "The crystal lies 10 meV per atom above another structure of this formula, one from OQMD in space group Pm-3m."]}, "run_times": {"this_property": ["r²SCAN single point with independent-particle optics (4 atoms, 1,024 k-points, 40 empty bands): 9.2 min on 4 vCPUs (AMD EPYC)."]}}